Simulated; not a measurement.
{"formula": "Mg2HgZnSe4", "space_group": "I-42m", "property": "dielectric response", "method": {"name": "r²SCAN perturbation theory for the field, and r²SCAN+rVV10 finite displacements for the vibrations, at 0 K", "program": "dft", "known_error": "In our tests against measurements, in r²SCAN, electronic permittivities of main-group and closed-shell compounds were typically 4% too high (65 crystals), and static ones under 20 were 4% off (85, mostly measured at room temperature)."}, "notes": ["The indices and the reflectance, at normal incidence, hold well below the gap and above the vibrations, and the polarisability is by Clausius and Mossotti's relation. A single permittivity is a mean over directions, and the single index and the reflectance follow from the mean electronic permittivity. The principal indices are listed lowest first, and the birefringence is their spread.", "Tensors have x along a and y in the plane of a and b, and a Born tensor is that of the atom at its site's listed position, with a row for each direction of the field.", "The listed frequencies are harmonic, at Γ and transverse, with each degenerate set given once. Stability away from Γ wasn't calculated.", "The static permittivity is for a cell that keeps its shape, so it leaves out any part from a piezoelectric strain.", "The values leave out spin–orbit coupling.", "The remaining notes are on the crystal's structure and ground state.", "The gap in r²SCAN+rVV10 is typically 20 to 30% too narrow, by our tests.", "With spin–orbit coupling a gap in r²SCAN+rVV10 is usually too narrow, so it needn't be nearer the real one than the gap without."], "structure": {"cell": {"a": 5.936, "c": 11.681}, "sites": [["Mg", "4d", 0, 0.5, 0.25], ["Hg", "2a", 0, 0, 0], ["Zn", "2b", 0, 0, 0.5], ["Se", "8i", 0.2338, 0.2338, 0.3747]], "relaxed_in": "r²SCAN+rVV10", "starting_structure": "a calculated one from the Alexandria database"}, "values": {"static_permittivity": 10.0, "electronic_permittivity": 5.93, "ionic_permittivity": 4.07, "refractive_index": 2.44, "principal_refractive_indices": [2.375, 2.465, 2.465], "birefringence": 0.089, "reflectance_below_the_gap": 0.175, "electronic_polarisability_Å3_per_formula_unit": 30.6, "static_permittivity_tensor": [[10.1, 0, 0], [0, 10.1, 0], [0, 0, 9.77]], "electronic_permittivity_tensor": [[6.08, 0, 0], [0, 6.08, 0], [0, 0, 5.64]], "born_charges_e": [{"site": "Mg", "mean": 1.92, "tensor": [[1.79, -0.21, 0], [0.21, 1.79, 0], [0, 0, 2.18]]}, {"site": "Hg", "mean": 2.55, "tensor": [[2.7, 0, 0], [0, 2.7, 0], [0, 0, 2.24]]}, {"site": "Zn", "mean": 2.09, "tensor": [[2.23, 0, 0], [0, 2.23, 0], [0, 0, 1.8]]}, {"site": "Se", "mean": -2.12, "tensor": [[-2.13, -0.27, -0.01], [-0.27, -2.13, -0.01], [0.01, 0.01, -2.1]]}], "infrared_active_frequencies_cm-1": [40, 45, 89, 149, 153, 197, 214, 286, 288, 292], "permittivity_that_each_adds": [0.38, 0.74, 0.0, 0.6, 0.43, 0.65, 0.09, 0.64, 0.07, 0.47], "other_optical_frequencies_cm-1": [96, 165, 166, 183, 276], "highest_polar_longitudinal_frequency_cm-1": 330}, "ground_state": {"method": "r²SCAN+rVV10", "program": "dft", "energy_above_hull_meV_per_atom": 29, "magnetic_order": "none"}, "notes_on_the_results": {"notes": ["Of the 4.07 that the ions add to the mean permittivity, 0.74 comes from the vibration at 45 cm⁻¹ (kinetic energy 43% Hg, 43% Se and 13% Mg), 0.65 from that at 197 cm⁻¹ (52% Zn and 46% Se) and 0.64 from that at 286 cm⁻¹ (76% Mg and 24% Se). The lowest vibration that adds 0.1 or more is at 40 cm⁻¹ (52% Hg, 24% Se and 23% Zn), and adds 0.38. The polar vibrations' mean frequency, weighted by what each adds and taken over inverse squares, is 78 cm⁻¹.", "The lowest optical vibration's kinetic energy is 52% Hg, 24% Se and 23% Zn, and the highest one's 90% Mg."]}, "run_times": {"this_property": ["r²SCAN+rVV10 finite-difference Γ-point phonons with their ground state (8 atoms, 75 k-points): 41 s on 16 vCPUs (AMD EPYC).", "r²SCAN DFPT permittivity and Born charges with their ground state (8 atoms, 75 k-points, 7×7×7 k-mesh for the density and further k-points of its own for the field's response): 94 s on 4 vCPUs (AMD EPYC).", "Together these used 17 vCPU-minutes."]}}